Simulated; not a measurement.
{"formula": "CaSbS2F", "space_group": "P4/nmm", "property": "lattice thermal conductivity", "of": {"temperature_K": 300}, "method": {"name": "harmonic phonons by finite displacements in r²SCAN+rVV10", "program": "Our DFT code for the forces and phonopy 4.13 for the interpolation, with our own scripts for the force constants and sums", "known_error": "In our tests of r²SCAN, 11 of 136 crystals with a measured structure had an imaginary mode, and in 7 crystals whose lowest mode was at 20i to 73i cm⁻¹, VASP's lay within 9 cm⁻¹ of it."}, "notes": ["In a metal an imaginary mode can depend on the functional: in our test on a compound without moments, one of about 70i cm⁻¹ in r²SCAN was a real 75 in PBEsol.", "The k-points can move a metal's low modes far: in our tests a denser mesh raised one by half in one metal, and made a large imaginary one real in another.", "The values leave out spin–orbit coupling."], "caution": "Some of these results are doubtful; see the notes after them.", "structure": {"origin_choice": 2, "cell": {"a": 3.861, "c": 13.556}, "sites": [["Ca", "2c", 0.25, 0.25, 0.0981], ["Sb", "2c", 0.25, 0.25, 0.6381], ["S", "2c", 0.25, 0.25, 0.3815], ["S", "2c", 0.25, 0.25, 0.8147], ["F", "2a", 0.75, 0.25, 0]], "relaxed_in": "r²SCAN+rVV10", "starting_structure": "a calculated one, made by putting other elements into a structure from the Materials Project or the Crystallography Open Database and relaxing it with the learned potential PET-OMat"}, "values": {"conductivity_W_per_m_K": null}, "ground_state": {"method": "r²SCAN+rVV10", "program": "our DFT code", "energy_above_hull_meV_per_atom": 4, "magnetic_order": "none"}, "notes_on_the_results": {"notes": ["No conductivity was calculated, since the Boltzmann equation needs every phonon to be real.", "There are imaginary modes at 4 of the 6 wavevectors that were calculated. The lowest calculated mode is 189i cm⁻¹ at M. It has 79% of its kinetic energy on S and 21% on Sb, and moves the atoms mostly perpendicular to c. S moves furthest. So the crystal, as calculated, would distort at 0 K, unless zero-point motion prevents it. Heat can make such a structure stable, which harmonic phonons can't show.", "The remaining notes are on the crystal's structure and ground state.", "In r²SCAN+rVV10, a gap as narrow as this crystal's is often half the real one, or less."]}, "run_times": {"this_property": ["Our DFT code, r²SCAN+rVV10 single point (10 atoms, 256 k-points): 15 s on 4 vCPUs (AMD EPYC).", "Our DFT code, r²SCAN+rVV10 single point, 31 runs: from 11 s (10 atoms, 256 k-points) to 25 s (20 atoms, 128 k-points) on 16 vCPUs (AMD EPYC), summing to 9.6 min.", "phonopy, phonon spectrum and thermal properties from given force constants (10 atoms): 2 s on 4 vCPUs (AMD EPYC).", "phonopy, phonon density of states from given force constants (10 atoms): 2 s on 4 vCPUs (AMD EPYC).", "Together these used 2.6 vCPU-hours."]}}